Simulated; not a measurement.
{"material": "amorphous Ge₂₄As₁₀Te₅₈Se₈", "nominal_atomic_percent": {"As": 10.0, "Ge": 24.0, "Se": 8.0, "Te": 58.0}, "how_its_cells_were_made": "A learned potential (a NEP) cooled 6 melts of about 100 atoms (starting temperature 1200 K) at 0.7 K/ps, under 0.3 GPa, and another, PET-MAD, annealed them. VASP, in r²SCAN+rVV10 without spin, then relaxed each glass's atoms and volume at 0 K. The melts were cooled under a load, which was chosen to bring six trial glasses near their measured densities. So fast a quench leaves more disorder than a real glass has, and the composition may really crystallise or unmix.", "cell": "Number 3 of 6. One cell's values scatter about the glass's.", "atoms_in_the_cell": {"As": 10, "Ge": 24, "Se": 8, "Te": 58}, "structure": {"method": "A learned potential's quench, last relaxed in r²SCAN+rVV10 by our DFT code.", "cubic_cell_side_angstrom": 14.97, "positions_angstrom": {"As": [[3.1, 10.26, 14.7], [4.68, 11.28, 1.33], [12.08, 12.88, 13.7], [6.32, 1.0, 0.79], [11.42, 13.83, 1.01], [8.28, 3.57, 3.1], [10.06, 4.82, 13.33], [4.72, 1.43, 12.2], [3.23, 11.74, 3.28], [7.28, 1.73, 4.37]], "Ge": [[11.76, 7.95, 11.63], [7.84, 10.95, 4.68], [13.49, 1.51, 3.11], [3.33, 3.94, 10.57], [7.58, 0.71, 10.1], [10.17, 6.23, 6.91], [2.63, 13.27, 8.36], [14.1, 5.18, 13.06], [14.53, 13.67, 5.75], [9.48, 8.26, 8.22], [11.81, 8.9, 5.42], [3.16, 6.53, 0.32], [12.43, 4.33, 1.06], [14.43, 11.64, 4.34], [0.8, 10.49, 0.55], [5.17, 13.49, 8.29], [14.39, 0.29, 8.9], [2.21, 9.49, 3.56], [1.29, 4.11, 2.5], [6.77, 6.04, 6.17], [5.63, 9.09, 2.04], [9.49, 11.3, 11.52], [4.64, 5.44, 7.26], [2.14, 2.72, 8.14]], "Se": [[13.01, 0.69, 0.9], [7.86, 9.41, 2.66], [9.37, 14.63, 0.06], [14.77, 4.81, 0.66], [3.43, 4.38, 1.52], [5.38, 4.66, 9.34], [8.45, 4.64, 7.16], [13.68, 13.13, 7.9]], "Te": [[0.95, 10.01, 5.76], [3.91, 0.94, 14.68], [12.56, 8.58, 14.15], [6.87, 10.97, 13.58], [9.01, 14.01, 8.73], [5.68, 13.66, 5.76], [3.24, 12.27, 13.03], [7.07, 8.49, 7.19], [13.2, 9.09, 9.82], [7.12, 12.01, 9.39], [1.22, 5.34, 4.87], [1.1, 11.27, 9.27], [10.03, 14.15, 12.52], [5.12, 9.48, 9.68], [0.39, 12.63, 2.09], [3.25, 3.64, 5.76], [10.7, 6.24, 0.48], [5.41, 1.12, 8.67], [8.88, 2.92, 10.58], [6.43, 5.31, 3.67], [5.1, 1.14, 3.06], [14.63, 2.24, 7.22], [5.05, 11.01, 5.21], [9.12, 0.11, 3.37], [6.14, 3.58, 12.5], [0.49, 8.35, 1.95], [8.06, 12.61, 2.61], [12.36, 3.79, 3.59], [9.51, 10.25, 14.03], [10.88, 2.28, 8.69], [1.75, 0.05, 10.12], [12.46, 0.76, 10.62], [7.17, 3.52, 0.59], [2.81, 7.26, 7.65], [6.62, 14.57, 12.27], [11.87, 5.34, 11.36], [12.45, 0.03, 4.96], [2.84, 10.18, 11.13], [4.21, 7.89, 3.94], [12.17, 11.54, 10.7], [12.2, 10.61, 3.52], [0.65, 1.42, 13.64], [10.64, 10.37, 7.22], [12.45, 5.2, 7.42], [3.32, 5.96, 12.55], [9.21, 8.34, 10.9], [10.13, 7.16, 4.47], [0.3, 3.2, 11.64], [13.85, 7.51, 6.37], [11.38, 2.69, 14.29], [1.12, 1.5, 2.94], [0.81, 7.16, 12.36], [14.23, 14.1, 12.59], [1.41, 5.3, 9.03], [14.36, 10.6, 13.34], [5.9, 7.16, 0.27], [2.15, 14.17, 5.9], [5.73, 8.6, 12.62]]}}, "density": {"method": "The volume that VASP's r²SCAN+rVV10 gave after the learned potential's quench.", "known_error": "It was about 4% under the measured density in 32 chalcogenide glasses and films.", "g_per_cm3": 5.21}, "thermal_conductivity": {"method": "Calculated by the harmonic theory of Allen and Feldman, in r²SCAN+rVV10 without spin, by our plane-wave PAW DFT code. That relaxed the cell's atoms again at its volume, to 0.003 eV/Å, and found its force constants by perturbation theory, at 300 eV and Γ. They were interpolated to 4×4×4 wavevectors, with the long-ranged forces of the Born charges. A mode's diffusivity sums its couplings to the others by the heat flux, and we gave that sum's delta function a Gaussian's standard deviation of 0.3 meV, which is four spacings of the lower half of the modes. The modes have Bose–Einstein statistics, and the structure is frozen at every temperature. Anharmonicity, the long free paths of sound waves, any electrons' heat and a film's interfaces are left out.", "known_error": "It usually reads low, and it failed its check on changes. For about 35 chalcogenide glasses and films at room temperature, it gave a median of about 0.75 of the measured value, and 0.6 to 1.15 for eight in ten. Most bulk selenides read about 0.7, as did Ge₂Sb₂Te₅, the best-measured film, while one laboratory's films and two Te-rich glasses mostly read high. It followed the changes among bulk Ge–Ga–Se glasses, but among like tellurides it did worse than assuming none. Other temperatures are unchecked, and many such glasses soften or crystallise below 600 K.", "at_300_k_w_per_m_k": 0.124, "along_x_y_and_z_at_300_k_w_per_m_k": [0.127, 0.119, 0.126], "by_temperature_w_per_m_k": {"100 K": 0.117, "150 K": 0.121, "200 K": 0.123, "250 K": 0.123, "300 K": 0.124, "400 K": 0.124, "500 K": 0.125, "600 K": 0.125}}, "dielectric_response": {"method": "Perturbation theory in r²SCAN+rVV10 by our DFT code, on one shifted k-point, with the ions' part from the harmonic modes at Γ. One soft mode can dominate that part in a cell.", "known_error": "These weren't checked against measurements, and defect levels in a quenched cell's gap can inflate them. In 99 chalcogenide cells the electronic constant was a median 6% above that of a method in VASP, and the static one 9%. In this cell, the program warned that the k-points may be too few for this response.", "electronic_dielectric_constant": 16.0, "static_dielectric_constant": 26.0, "mean_born_charges_e": {"As": 0.76, "Ge": 2.04, "Se": -1.39, "Te": -0.78}}, "run_times": ["r²SCAN+rVV10 relaxation, perturbation theory with a field and Allen–Feldman sums in our DFT code (100 atoms): 3,079 s on 16 vCPUs (AMD EPYC)."]}